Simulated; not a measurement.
{"formula": "MnPdAuAl", "space_group": "F-43m", "property": "Bader charges", "method": {"name": "r²SCAN, with Bader's analysis of the density", "program": "our DFT code", "known_error": "In our tests on over 100 crystals, our DFT code's and VASP's mean charges of an element differed by 0.01 e in the median, and by about 0.3 e at most, in perchlorates, where our DFT code's match a calculation with all the electrons."}, "notes": ["A Bader charge is not an oxidation state: in a salt it's usually smaller, and in an alloy it also counts how the atoms share the space.", "Our own script averages the atoms' charges, and gives any maximum of the density on a bond between two like atoms of a non-metal or metalloid to those atoms.", "Electrons between the atoms, as in an electride, count as an atom's unless the density has a maximum there.", "The values leave out spin–orbit coupling.", "The remaining notes are on the crystal's structure and ground state.", "r²SCAN can give a metal moments that are too large, or that the real one lacks, and can choose the wrong order."], "structure": {"cell": {"a": 6.257}, "sites": [["Mn", "4a", 0, 0, 0], ["Pd", "4c", 0.25, 0.25, 0.25], ["Au", "4d", 0.75, 0.75, 0.75], ["Al", "4b", 0.5, 0.5, 0.5]], "relaxed_in": "r²SCAN", "starting_structure": "a calculated one from the Alexandria database"}, "values": {"mean_charges_e": {"Mn": 0.93, "Pd": -1.08, "Au": -1.58, "Al": 1.72}, "mean_basin_volumes_Å3": {"Mn": 10.8, "Pd": 19.7, "Au": 23.3, "Al": 7.5}}, "ground_state": {"method": "r²SCAN", "program": "our DFT code", "energy_above_hull_meV_per_atom": 87, "magnetic_order": "ferromagnetic"}, "run_times": {"this_property": ["Our DFT code, r²SCAN single point with Bader charges (4 atoms, 15×15×15 k-mesh, spin-polarised): 76 s on 4 vCPUs (Intel Xeon)."]}}